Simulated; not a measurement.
{"material": "amorphous SiO₂/largely crystalline HfO₂ with an oxide layer of 75% Ba and 25% Yb", "family": "dipole layers between amorphous silica and largely crystalline hafnia", "design": {"dopant": "Yb", "codopant": "Ba", "share": 75}, "added_cations_1e14_per_cm2": {"Ba": 5.44, "Yb": 1.81}, "method": "Learned potentials made this structure. NEP89 quenched the two films, and PET-MAD relaxed them, and then, with every mass set to 25 u, melted the middle of the stack at 5000 K, held it at 3200 K for 4.5 ps, cooled it to 1400 K in 9 ps and then to 100 K, and relaxed it. r²SCAN in VASP at 420 eV (PAW, Γ point, dipole correction) then relaxed it for up to 12 steps, towards 0.12 eV/Å. Atoms tagged 0 stayed where the potentials put them, and those tagged 2 moved as one body. A threshold shift is the vacuum step of a blank, which is the same stack with a layer of HfO₂, less this stack's. The learned potential is poor for open 4f shells, so it melted Lu in place of Yb, and only the DFT relaxation tells the two apart. There Yb is trivalent, with its 4f electrons held in the core, so their levels are left out of the gap. Our DFT code has no PAW file of Eu, Gd or Yb with 4f in the core, so VASP calculated these cells. The undoped ones are our DFT code's.", "check_against_measurements": "This method missed its check: for six elements, differences between mean shifts were 0.32 V off, where 0.25 was allowed and predicting no change gives 0.44. That supports a large change's direction, and not its size. The other quantities are unchecked. No measured shift was compared for Ba. No measured shift was compared for Yb.", "limits": "There is no silicon channel, gate metal or fixed charge, and the layer was put at the interface by hand. The potentials have no explicit long-range electrostatics. PET-MAD's energies favour large dipoles more than r²SCAN's do, so it probably exaggerates differences between layers. The slab's free faces can set its gap. The melt's height is fixed by an assumed volume for each oxide, which the added thickness mostly repeats.", "note": "This is one small glass. Its step scatters from glass to glass by 0.6 to 1.2 V, depending on the layer, so only the mean of many is a prediction. A state's shares are of its weight inside VASP's PAW spheres, and another division would give other shares.", "zero_of_the_shifts": "The blank only adds HfO₂ to HfO₂, which should shift nothing, yet its vacuum step lies 0.26 ± 0.05 V from that of the stack with no layer, for an unknown cause. So the zero of these shifts is unsure by about that much, and those from the blank were mostly more negative than the measured ones.", "threshold_shift_of_all_cells_V": {"mean": -1.179, "standard_error": 0.086, "cells": 127, "mean_from_the_stack_with_no_layer": -0.911}, "r2SCAN": {"vacuum_step_hafnia_less_silica_eV": -0.717, "slab_gap_eV": 3.758, "highest_filled_state_shares": {"O": 0.98, "Si": 0.01, "Hf": 0.0, "Yb": 0.0, "Ba": 0.01}, "lowest_empty_state_shares": {"O": 0.17, "Si": 0.0, "Hf": 0.82, "Yb": 0.0, "Ba": 0.0}, "threshold_shift_V": -0.985, "largest_force_left_eV_per_angstrom": 0.39, "dopants": {"Ba": {"effective_coordination_number": 6.29, "oxygen_bond_angstrom": 2.792, "share_of_its_oxygens_on_Si": 0.64, "share_of_its_oxygens_on_Hf": 0.52}, "Yb": {"effective_coordination_number": 5.11, "oxygen_bond_angstrom": 2.164, "share_of_its_oxygens_on_Si": 0.64, "share_of_its_oxygens_on_Hf": 0.36}}, "Si_O_Si_bridges": 40, "oxygens_on_one_Si": 16, "O_O_bonds": 0}, "structure_from_the_learned_potentials": {"cell_angstrom": [10.5, 10.5, 30.0], "elements": "O O O O O Si Si Si Si O Si Si O O O O O O O O Si Si O O Si Si O O O O Si O O Si Si O O Si O O Si Si Si Si O Si O O O O O O Si Si O O O Si O O O O O Si O O O O O Si O O Hf O Hf Hf Hf Hf O O O O O O O O O O O Hf O O O O O O O O O O O O O O Hf Hf Hf O O O O O Hf Hf Hf O O O O O Hf Hf Hf Hf Hf Hf O Hf O Hf Hf O O O O O Hf Hf O O Hf O O O Yb O O Ba Ba O O O O Ba Ba Ba O Ba O Yb O", "tags": "01101001111001001110010101100011110000111111101110000111000000000011100122111121112121122122212112121221121221212121121212212222112211112122211211111111111111111", "positions_angstrom": [[1.5, 6.109, 8.825], [9.821, 4.419, 14.017], [10.255, 1.71, 12.226], [9.453, 1.032, 5.498], [7.97, 7.777, 13.982], [4.208, 8.184, 6.504], [9.647, 2.476, 6.293], [7.45, 9.21, 14.556], [9.205, 2.027, 11.127], [3.848, 9.352, 10.752], [8.29, 4.456, 9.603], [3.072, 6.487, 8.692], [7.533, 4.379, 8.195], [9.314, 3.649, 16.864], [8.498, 3.562, 5.88], [2.8, 2.696, 7.818], [2.244, 1.457, 10.079], [1.981, 5.038, 14.284], [10.15, 8.856, 12.538], [9.347, 2.106, 7.856], [7.524, 4.675, 6.608], [0.493, 5.538, 13.922], [7.769, 8.031, 7.937], [1.867, 3.287, 16.246], [6.704, 9.218, 7.967], [0.026, 6.664, 9.125], [7.592, 5.367, 12.821], [3.265, 4.152, 5.733], [8.193, 6.123, 6.224], [9.105, 8.671, 5.697], [2.578, 3.567, 14.833], [5.744, 3.488, 12.956], [8.989, 0.748, 10.055], [7.057, 4.034, 12.132], [9.963, 10.041, 6.01], [0.976, 9.902, 5.49], [5.645, 8.907, 6.782], [2.952, 1.328, 8.682], [2.357, 2.31, 13.912], [4.144, 4.08, 15.096], [5.548, 3.434, 14.639], [3.598, 7.879, 11.391], [0.558, 7.753, 11.91], [4.67, 8.345, 14.204], [0.113, 7.755, 10.305], [2.338, 2.895, 6.261], [5.81, 0.469, 11.284], [3.635, 6.748, 10.224], [8.126, 0.057, 13.97], [3.351, 7.867, 7.857], [0.69, 3.065, 6.129], [9.98, 10.101, 7.632], [4.397, 5.188, 6.371], [5.015, 10.285, 10.097], [6.013, 9.13, 9.436], [0.412, 6.209, 12.427], [5.934, 4.643, 6.168], [2.359, 10.478, 6.105], [3.961, 5.355, 7.94], [3.424, 9.337, 5.684], [2.252, 0.192, 7.738], [2.692, 1.472, 5.511], [4.458, 0.77, 8.946], [8.807, 7.499, 6.83], [10.143, 7.243, 7.693], [4.354, 6.725, 5.756], [2.131, 8.081, 12.01], [9.24, 5.781, 9.619], [6.982, 4.506, 10.581], [9.003, 0.622, 8.414], [7.481, 0.161, 7.984], [9.292, 3.328, 10.154], [3.929, 5.032, 24.081], [5.079, 3.281, 24.506], [1.63, 8.636, 20.031], [7.506, 4.184, 17.27], [5.051, 8.603, 20.107], [2.831, 1.503, 20.353], [10.329, 3.291, 24.51], [6.282, 10.06, 20.815], [4.1, 6.66, 20.018], [1.762, 3.279, 20.897], [2.637, 3.289, 24.456], [1.739, 1.639, 18.74], [5.399, 5.032, 22.692], [1.681, 5.121, 18.58], [7.666, 8.037, 18.647], [5.398, 8.534, 22.689], [10.325, 10.29, 24.505], [6.443, 7.551, 17.117], [7.883, 10.288, 24.455], [7.925, 8.538, 22.498], [5.4, 1.536, 22.687], [6.838, 3.437, 20.846], [2.634, 10.286, 24.452], [5.036, 8.629, 18.114], [3.408, 9.662, 20.164], [2.678, 1.541, 22.497], [7.714, 5.038, 19.095], [2.676, 8.54, 22.493], [5.618, 5.709, 17.81], [5.076, 10.285, 24.502], [5.074, 6.783, 24.504], [10.367, 6.616, 14.983], [8.407, 5.865, 14.621], [1.264, 10.291, 22.979], [6.524, 1.63, 19.828], [7.927, 5.037, 22.5], [10.325, 6.787, 24.506], [8.21, 0.663, 19.554], [7.882, 6.791, 24.455], [10.206, 0.629, 17.45], [6.518, 3.285, 22.98], [10.129, 0.809, 19.369], [1.267, 3.291, 22.981], [7.953, 6.24, 16.504], [9.353, 6.408, 20.578], [7.929, 1.54, 22.499], [1.832, 8.423, 18.121], [7.886, 3.288, 24.457], [5.673, 5.295, 19.776], [3.927, 8.534, 24.078], [9.177, 8.538, 24.083], [8.795, 4.491, 20.612], [6.513, 6.784, 22.981], [9.18, 5.037, 24.084], [2.633, 6.79, 24.448], [3.932, 1.534, 24.081], [1.493, 6.821, 20.89], [2.568, 5.114, 20.34], [6.515, 10.286, 22.98], [0.148, 8.54, 22.693], [4.219, 4.017, 20.017], [6.648, 2.631, 18.107], [9.802, 2.992, 19.754], [6.53, 6.965, 20.85], [9.181, 1.54, 24.084], [8.453, 8.101, 20.418], [0.15, 1.543, 22.693], [2.678, 5.034, 22.495], [1.262, 6.788, 22.977], [3.402, 9.114, 14.758], [1.201, 0.109, 20.81], [0.148, 5.039, 22.691], [0.677, 3.408, 17.972], [5.577, 1.856, 14.919], [4.58, 1.328, 19.424], [3.574, 0.241, 17.004], [7.938, 8.08, 11.387], [4.57, 7.621, 12.676], [6.857, 4.213, 15.239], [5.923, 9.437, 13.889], [10.082, 9.097, 19.68], [1.929, 0.457, 12.229], [10.028, 1.932, 14.873], [9.933, 8.548, 17.016], [7.398, 9.118, 16.146], [3.054, 6.47, 16.818], [7.836, 2.529, 12.074], [6.419, 1.067, 13.149], [5.279, 7.341, 15.336]]}, "structure_after_r2SCAN": {"cell_angstrom": [10.5, 10.5, 30.0], "elements": "O O O O O Si Si Si Si O Si Si O O O O O O O O Si Si O O Si Si O O O O Si O O Si Si O O Si O O Si Si Si Si O Si O O O O O O Si Si O O O Si O O O O O Si O O O O O Si O O Hf O Hf Hf Hf Hf O O O O O O O O O O O Hf O O O O O O O O O O O O O O Hf Hf Hf O O O O O Hf Hf Hf O O O O O Hf Hf Hf Hf Hf Hf O Hf O Hf Hf O O O O O Hf Hf O O Hf O O O Yb O O Ba Ba O O O O Ba Ba Ba O Ba O Yb O", "tags": "01101001111001001110010101100011110000111111101110000111000000000011100122111121112121122122212112121221121221212121121212212222112211112122211211111111111111111", "positions_angstrom": [[1.5, 6.109, 8.825], [9.582, 4.428, 13.961], [10.205, 1.693, 12.245], [9.453, 1.032, 5.498], [7.85, 7.848, 13.939], [4.208, 8.184, 6.504], [9.647, 2.476, 6.293], [7.286, 9.257, 14.519], [9.146, 2.033, 11.162], [3.82, 9.347, 10.769], [8.276, 4.461, 9.614], [3.072, 6.487, 8.692], [7.533, 4.379, 8.195], [9.064, 3.842, 16.84], [8.498, 3.562, 5.88], [2.8, 2.696, 7.818], [2.263, 1.418, 10.098], [1.769, 4.95, 13.996], [10.267, 9.016, 12.519], [9.347, 2.106, 7.856], [7.524, 4.675, 6.608], [0.271, 5.521, 13.835], [7.769, 8.031, 7.937], [1.692, 3.848, 16.339], [6.704, 9.218, 7.967], [0.016, 6.665, 9.13], [7.388, 5.384, 12.861], [3.265, 4.152, 5.733], [8.193, 6.123, 6.224], [9.105, 8.671, 5.697], [2.338, 3.648, 14.873], [5.628, 3.454, 12.908], [8.948, 0.734, 10.069], [6.962, 4.044, 12.128], [9.963, 10.041, 6.01], [0.976, 9.902, 5.49], [5.645, 8.907, 6.782], [2.952, 1.328, 8.682], [2.039, 2.183, 14.319], [3.932, 4.12, 14.97], [5.354, 3.469, 14.596], [3.581, 7.851, 11.378], [0.504, 7.783, 11.872], [4.478, 8.48, 14.146], [0.042, 7.804, 10.274], [2.338, 2.895, 6.261], [5.854, 0.417, 11.245], [3.681, 6.738, 10.202], [7.988, 0.067, 13.86], [3.351, 7.867, 7.857], [0.69, 3.065, 6.129], [9.98, 10.101, 7.632], [4.397, 5.188, 6.371], [4.984, 10.259, 10.087], [5.973, 9.116, 9.407], [0.152, 6.28, 12.386], [5.934, 4.643, 6.168], [2.359, 10.478, 6.105], [3.961, 5.355, 7.94], [3.424, 9.337, 5.684], [2.252, 0.192, 7.738], [2.692, 1.472, 5.511], [4.458, 0.77, 8.946], [8.807, 7.499, 6.83], [10.143, 7.243, 7.693], [4.354, 6.725, 5.756], [2.092, 7.959, 11.942], [9.276, 5.732, 9.592], [6.957, 4.478, 10.57], [9.003, 0.622, 8.414], [7.481, 0.161, 7.984], [9.248, 3.304, 10.167], [3.595, 5.262, 24.016], [4.745, 3.512, 24.44], [1.359, 8.849, 19.983], [7.253, 4.341, 17.258], [4.729, 8.825, 20.133], [2.488, 1.714, 20.298], [9.995, 3.521, 24.444], [5.951, 10.302, 20.779], [3.792, 6.904, 20.028], [1.463, 3.513, 20.818], [2.303, 3.519, 24.391], [1.385, 1.835, 18.675], [5.066, 5.263, 22.626], [1.301, 5.437, 18.616], [7.495, 8.162, 18.578], [5.065, 8.764, 22.624], [9.992, 10.52, 24.439], [6.194, 7.719, 17.121], [7.55, 10.519, 24.39], [7.592, 8.768, 22.432], [5.066, 1.766, 22.622], [6.5, 3.647, 20.794], [2.3, 10.516, 24.387], [4.861, 8.845, 18.163], [3.103, 9.92, 20.102], [2.344, 1.771, 22.432], [7.392, 5.232, 19.058], [2.343, 8.77, 22.427], [5.314, 5.929, 17.794], [4.742, 10.515, 24.437], [4.74, 7.013, 24.439], [10.219, 6.585, 14.96], [8.216, 5.928, 14.6], [0.931, 10.521, 22.914], [6.23, 1.824, 19.798], [7.594, 5.267, 22.435], [9.991, 7.017, 24.44], [7.933, 0.829, 19.571], [7.549, 7.021, 24.39], [9.887, 0.655, 17.362], [6.184, 3.515, 22.915], [9.828, 0.926, 19.258], [0.934, 3.521, 22.916], [7.654, 6.364, 16.438], [9.016, 6.614, 20.565], [7.595, 1.77, 22.434], [1.633, 8.619, 18.083], [7.552, 3.518, 24.391], [5.364, 5.534, 19.746], [3.593, 8.764, 24.013], [8.843, 8.768, 24.018], [8.463, 4.691, 20.573], [6.18, 7.015, 22.915], [8.846, 5.267, 24.019], [2.299, 7.02, 24.383], [3.598, 1.765, 24.015], [1.175, 7.061, 20.853], [2.27, 5.365, 20.319], [6.182, 10.516, 22.914], [-0.185, 8.77, 22.628], [3.897, 4.289, 19.899], [6.422, 2.767, 18.07], [9.461, 3.218, 19.695], [6.226, 7.222, 20.795], [8.847, 1.77, 24.019], [8.171, 8.314, 20.371], [-0.184, 1.774, 22.628], [2.344, 5.265, 22.43], [0.929, 7.019, 22.911], [3.192, 9.353, 14.48], [0.886, 0.32, 20.758], [-0.185, 5.269, 22.626], [0.402, 3.681, 18.01], [5.384, 1.893, 14.891], [4.269, 1.598, 19.428], [3.258, 0.28, 17.031], [8.018, 8.74, 11.399], [4.501, 7.622, 12.695], [6.61, 4.283, 15.245], [5.775, 9.518, 13.84], [9.831, 9.263, 19.621], [1.888, 0.438, 12.338], [9.777, 1.969, 14.922], [9.708, 8.522, 17.011], [7.207, 9.217, 16.104], [2.792, 6.46, 16.773], [7.77, 2.535, 12.094], [6.272, 1.13, 13.134], [4.981, 7.565, 15.392]]}, "run_times": ["melt and quench of 2 cells with the learned potential PET-MAD, 64 runs (161 atoms): 2,278 to 5,481 s each on 4 vCPUs (AMD EPYC, Intel Xeon).", "r²SCAN relaxation in VASP, 127 runs (161 atoms): 1,347 to 9,140 s each on 16 vCPUs (AMD EPYC, Intel Xeon).", "HSE06 single point in VASP, 4 runs (161 atoms): 1,898 to 2,344 s each on 16 vCPUs (AMD EPYC)."]}